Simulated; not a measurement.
{"formula": "NiRh4ZnIn2", "space_group": "P4/mmm", "property": "magnetic ground state among collinear orders", "method": {"name": "r²SCAN", "program": "dft", "known_error": "On metals of V to Ni other than oxides and halides in our tests, it told rightly whether a magnet has a net moment or is an antiferromagnet in 82 of 96, made strong magnets' net moments 14% too large on average, and gave moments to 13 of 22 that have no magnetic order. Its competing phases and elements may have used any of our builds. Put on one zero, their energies agreed within 0.13 meV per atom in nine of ten, but about one magnetic run in fifty ended in another state."}, "notes": ["The moments are spins alone, and a site's is that within a sphere whose radius is about 0.4 of its atom's shortest bond.", "Moments that are too large can reverse the polarisation's sign, as they do in iron.", "In our tests r²SCAN made most magnetic metals' net moments too large, a few by over half. A weak moment can be several times too large, and even a large one may not be real."], "caution": "Some of these results are doubtful; see the notes after them.", "structure": {"cell": {"a": 4.368, "c": 6.172}, "sites": [["Ni", "1a", 0, 0, 0], ["Rh", "4i", 0, 0.5, 0.247], ["Zn", "1d", 0.5, 0.5, 0.5], ["In", "1b", 0, 0, 0.5], ["In", "1c", 0.5, 0.5, 0]], "relaxed_in": "r²SCAN", "starting_structure": "a calculated one from the Open Quantum Materials Database"}, "values": {"magnetic_order": "ferromagnetic", "kind_of_order_is_decided_in_this_method": true, "net_moment_μB_per_formula_unit": 2.28, "magnetisation_T": 0.23, "site_moments_μB": {"Ni": 1.18, "Rh": 0.33}, "spin_polarisation_at_fermi_level_percent": -60, "list_of_orders": [{"order": "parallel spins", "energy_meV_per_magnetic_atom": 0}, {"order": "spins opposed in none of the Ni–Ni pairs at 4.37 Å and 1/6 at 6.18 Å", "energy_meV_per_magnetic_atom": 3.0}, {"order": "spins opposed in none of the Ni–Ni pairs at 4.37 Å and 1/3 at 6.18 Å", "energy_meV_per_magnetic_atom": 29}, {"order": "spins opposed in half of the Ni–Ni pairs at 4.37 Å and 2/3 at 6.18 Å", "energy_meV_per_magnetic_atom": 82}, {"order": "spins opposed in all of the Ni–Ni pairs at 4.37 Å and 1/3 at 6.18 Å", "energy_meV_per_magnetic_atom": 82}]}, "ground_state": {"method": "r²SCAN", "program": "dft", "energy_above_hull_meV_per_atom": 40}, "notes_on_the_results": {"notes": ["By their coarse meshes of k-points, the list's energies can be several meV off.", "The polarisation is averaged over about 0.1 eV, and is negative since it favours the minority spin.", "This is the lowest state found from nine collinear starts. The list's distances and energies, per Ni, are from rougher runs with fewer k-points, on the structure relaxed from parallel spins. With the full k-points, and relaxed only where that promised a gain, the best other state of short period (spins opposed in none of the pairs at 4.37 Å and 1/3 at 6.18 Å) lies 44 meV per Ni higher. An order that turns over less often, as with two layers up and two down, or unevenly, as with one spin in four, lies closer to parallel spins, at +24 meV per Ni with the full k-points, but isn't counted as the best other state. The list leaves out further states, from +85 up."]}}